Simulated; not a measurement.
{"material": "amorphous C₇₈Si₁₂N₁₀ at 2.851 g/cm³", "family": "covalent amorphous films", "design": {"base": "C", "second": "Si", "second_percent": 12, "third": "N", "third_percent": 10, "fourth": null, "fourth_percent": 0, "packing": 88}, "nominal_atomic_percent": {"C": 78.0, "N": 10.0, "Si": 12.0}, "method": "One cell of this glass, which learned potentials quenched from the melt and DFT then relaxed. One cell's values scatter about the glass's. Springs hindered gas molecules from forming while it was hot, and where there is Si they also hinder any O from bonding to C or H. The density is an input. So fast a quench leaves far more dangling bonds than a real film has, and the composition may really crystallise or unmix. VASP then calculated the cells in r²SCAN+rVV10 at one k-point, without spin. A learned potential proposes how the ions follow a strain or a field, and directions in which it slides are pinned. That can leave one cell's modulus a fifth too high. The moduli are Voigt's averages, an upper bound. Neighbours are counted within 0.4 Å of the sum of their covalent radii but not across four-membered rings, and their means are over the atoms other than hydrogen. The mean bond length averages each kind of bond's median, and leaves out bonds to hydrogen. The formation energy is from the elements' crystals and molecules, with no correction. The electrons' responses are plain r²SCAN's. The spectrum is of independent electrons on a finer mesh, with the empty bands raised by HSE06's shift. The index is at 633 nm, from ε∞ in a finite field, with that spectrum's dispersion.", "check_against_measurements": {"summary": "Against measurements on deposited films, at their measured densities, this method's mean error, and its root-mean-square error in a change, were: Young's modulus 15% high and 31% (9 cases, and 4 with no value); index 31% high and 76% (10 cases, and 7 with no value); dielectric constant κ 4% low and 23% (13 cases, and 1 with no value). Over amorphous materials of all sorts, they were 1% high and 2% for 50 bond lengths, and 1% high and 13% for 53 coordination numbers. The index did no better than predicting no change. No formation energy or thermal conductivity was compared.", "properties": {"Young's modulus": {"bar": "missed, with an error in a change of 31%, against a bar of 22% and 143% for predicting no change", "least_change_taken_as_resolved": "37%"}, "dielectric constant κ": {"bar": "missed, with an error in a change of 23%, against a bar of 15% and 40% for predicting no change", "least_change_taken_as_resolved": "27%"}, "mean bond length": {"bar": "missed, with an error in a change of 2.7% among films, against a bar of 2% and 22% for predicting no change", "least_change_taken_as_resolved": "4%"}, "mean coordination number": {"bar": "missed, with an error in a change of 13% (15% among films), against a bar of 10% and 69% for predicting no change", "least_change_taken_as_resolved": "17%"}}, "failed": {"refractive index": "an error in a change of 76%, against a bar of 3.5% and 18% for predicting no change"}}, "caution": "Some of these results are doubtful; see the notes after them.", "atoms_in_the_cell": {"C": 78, "N": 10, "Si": 12}, "density_g_per_cm3": 2.851, "mean_coordination": 3.4, "mean_bond_length_angstrom": 1.559, "formation_energy_ev_per_atom": 0.372, "pressure_gpa": 8.973, "hse06_gap_between_levels_at_gamma_ev": 0.696, "failures": ["It gave no elastic constants. The learned potential, which proposes the ions' moves, kept sliding into other minima.", "It gave no response to a field. Its ε∞ was very uneven or far too large, as a level in the gap can make it, and is left out."], "structure_from_the_learned_potential": {"cubic_cell_side_angstrom": 9.373, "positions_angstrom": {"C": [[1.322, 7.785, 7.832], [6.569, 7.645, 5.633], [0.396, 2.16, 1.295], [7.985, 0.942, 8.923], [3.549, 4.51, 4.248], [2.598, 5.107, 8.335], [3.03, 2.367, 5.777], [4.644, 5.426, 3.944], [4.263, 9.348, 6.607], [8.116, 5.952, 6.548], [3.71, 5.914, 7.592], [8.224, 3.762, 5.593], [5.889, 1.264, 7.602], [1.167, 5.367, 7.823], [6.732, 8.447, 6.743], [2.987, 3.688, 7.901], [3.593, 7.063, 5.414], [6.617, 1.46, 2.68], [4.404, 6.829, 4.334], [2.373, 5.246, 0.441], [0.084, 0.705, 1.632], [7.167, 2.18, 1.498], [3.67, 1.441, 6.78], [1.7, 0.384, 7.446], [3.057, 2.179, 4.381], [3.055, 4.72, 5.57], [5.394, 0.897, 2.718], [3.26, 5.956, 6.172], [0.703, 9.015, 8.333], [5.841, 1.699, 4.852], [1.099, 0.482, 5.11], [3.183, 8.433, 5.839], [5.115, 3.148, 0.175], [0.74, 2.951, 7.614], [3.341, 3.29, 3.577], [6.26, 2.393, 0.296], [5.989, 5.538, 8.299], [4.91, 2.272, 7.146], [1.742, 2.723, 0.61], [3.642, 3.055, 2.16], [5.556, 2.673, 5.822], [5.56, 6.905, 8.608], [3.336, 0.812, 4.01], [7.077, 6.317, 5.595], [2.426, 8.448, 7.178], [8.355, 1.595, 4.596], [4.541, 3.453, 8.11], [3.508, 0.396, 8.841], [6.773, 1.544, 8.629], [4.608, 3.712, 1.461], [2.42, 9.177, 4.712], [4.315, 7.224, 8.157], [2.029, 2.615, 8.433], [9.048, 7.139, 1.256], [0.346, 4.287, 7.461], [7.781, 5.762, 4.445], [5.76, 0.112, 6.859], [1.719, 4.192, 1.024], [4.872, 0.644, 4.07], [2.732, 1.303, 8.004], [7.545, 4.325, 4.396], [8.636, 2.45, 5.692], [0.805, 4.322, 2.097], [8.423, 1.487, 0.869], [0.072, 9.332, 3.006], [8.647, 6.978, 7.306], [0.007, 3.24, 2.232], [4.981, 4.861, 7.524], [0.034, 0.738, 4.223], [0.204, 2.082, 6.661], [3.728, 8.611, 7.97], [8.609, 9.247, 8.226], [7.04, 1.668, 4.026], [8.653, 4.653, 6.576], [7.989, 8.253, 7.444], [0.621, 6.633, 7.722], [0.968, 0.953, 6.369], [2.869, 3.594, 6.377]], "N": [[4.887, 0.171, 1.675], [6.6, 7.998, 2.833], [7.119, 5.092, 8.726], [7.007, 5.218, 1.892], [2.318, 8.466, 1.483], [4.521, 6.69, 1.624], [2.811, 2.121, 1.471], [8.671, 6.482, 3.767], [1.945, 6.635, 3.011], [6.447, 7.52, 0.098]], "Si": [[3.338, 0.538, 1.173], [5.593, 8.213, 4.219], [7.649, 3.71, 2.579], [0.701, 8.618, 0.707], [5.303, 5.239, 2.21], [8.26, 7.911, 2.807], [1.795, 8.358, 3.202], [7.599, 6.221, 0.568], [5.814, 4.537, 5.553], [0.455, 5.999, 2.58], [5.584, 8.018, 1.475], [2.855, 6.692, 1.504]]}}, "structure_relaxed_by_dft": {"cubic_cell_side_angstrom": 9.373, "positions_angstrom": {"C": [[1.281, 7.823, 7.694], [6.559, 7.63, 5.631], [0.432, 2.141, 1.273], [8.003, 0.955, 8.895], [3.547, 4.52, 4.26], [2.592, 5.12, 8.332], [3.004, 2.339, 5.791], [4.652, 5.436, 3.979], [4.248, 9.347, 6.664], [8.119, 5.941, 6.526], [3.703, 5.928, 7.598], [8.236, 3.76, 5.571], [5.925, 1.292, 7.563], [1.163, 5.385, 7.817], [6.743, 8.454, 6.72], [2.976, 3.695, 7.9], [3.537, 7.076, 5.419], [6.653, 1.405, 2.615], [4.384, 6.83, 4.365], [2.336, 5.262, 0.436], [0.101, 0.691, 1.625], [7.179, 2.168, 1.458], [3.673, 1.448, 6.811], [1.704, 0.409, 7.439], [3.079, 2.182, 4.391], [3.012, 4.717, 5.567], [5.457, 0.836, 2.687], [3.221, 5.965, 6.184], [0.709, 9.008, 8.33], [5.831, 1.794, 4.791], [1.085, 0.484, 5.098], [3.168, 8.454, 5.848], [5.131, 3.176, 0.153], [0.713, 2.951, 7.647], [3.35, 3.291, 3.588], [6.276, 2.419, 0.267], [5.996, 5.556, 8.274], [4.92, 2.295, 7.126], [1.758, 2.734, 0.597], [3.674, 3.063, 2.167], [5.601, 2.72, 5.813], [5.572, 6.914, 8.605], [3.345, 0.818, 3.915], [7.021, 6.264, 5.583], [2.359, 8.476, 7.107], [8.341, 1.593, 4.585], [4.542, 3.481, 8.096], [3.426, 0.364, 8.915], [6.807, 1.582, 8.589], [4.642, 3.711, 1.469], [2.416, 9.18, 4.697], [4.317, 7.243, 8.182], [2.022, 2.621, 8.443], [9.046, 7.119, 1.28], [0.341, 4.281, 7.479], [7.82, 5.768, 4.475], [5.765, 0.105, 6.89], [1.705, 4.205, 1.018], [4.906, 0.683, 4.064], [2.722, 1.315, 8.021], [7.599, 4.331, 4.395], [8.626, 2.444, 5.68], [0.798, 4.299, 2.112], [8.459, 1.5, 0.835], [0.052, 9.325, 2.986], [8.643, 6.977, 7.27], [0.044, 3.196, 2.244], [4.971, 4.889, 7.499], [0.023, 0.725, 4.218], [0.187, 2.079, 6.664], [3.755, 8.648, 8.038], [8.611, 9.234, 8.223], [7.049, 1.76, 3.972], [8.675, 4.655, 6.559], [7.994, 8.261, 7.426], [0.61, 6.631, 7.69], [0.971, 0.984, 6.362], [2.833, 3.584, 6.373]], "N": [[4.881, 0.126, 1.664], [6.575, 7.91, 2.856], [7.121, 5.091, 8.706], [7.042, 5.191, 1.931], [2.303, 8.407, 1.53], [4.509, 6.654, 1.647], [2.831, 2.161, 1.451], [8.691, 6.505, 3.814], [1.939, 6.581, 3.066], [6.459, 7.498, 0.125]], "Si": [[3.284, 0.529, 1.313], [5.59, 8.228, 4.246], [7.677, 3.657, 2.625], [0.713, 8.6, 0.711], [5.338, 5.224, 2.246], [8.24, 7.912, 2.821], [1.762, 8.314, 3.237], [7.6, 6.191, 0.591], [5.839, 4.578, 5.553], [0.44, 5.972, 2.601], [5.579, 7.981, 1.482], [2.842, 6.662, 1.556]]}}, "notes_on_the_results": {"known_limit": "A later test found that the cells of amorphous C₇₈Si₁₂N₁₀ at 2.851 g/cm³ (a packing of 88) have partly unmixed. On average, C is 95% of the atoms in a cell's richer half and 59% in the other, where a random mix would give about 85% and 71%. The means over the cells may therefore depend on their size, and needn't be a uniform film's. "}, "run_times": ["melt and quenches on learned NEPs in LAMMPS, and an anneal on PET-MAD-S 1.6, 6 runs (100 atoms): 4,697 to 6,124 s each on 4 vCPUs (AMD EPYC, Intel Xeon).", "r²SCAN+rVV10 relaxation in VASP, 6 runs (100 atoms): 259 to 1,352 s each on 16 vCPUs (AMD EPYC, Intel Xeon).", "r²SCAN response to a field in VASP, with no result, 2 runs: 35 to 40 s each on 16 vCPUs (AMD EPYC, Intel Xeon).", "r²SCAN+rVV10 elastic constants in VASP, 5 runs (100 atoms): 455 to 876 s each on 16 vCPUs (AMD EPYC, Intel Xeon).", "HSE06 levels in VASP, 4 runs (100 atoms): 43 to 57 s each on 16 vCPUs (AMD EPYC, Intel Xeon).", "r²SCAN optical spectrum in VASP, 4 runs (100 atoms): 197 to 419 s each on 16 vCPUs (AMD EPYC).", "r²SCAN response to a field in VASP, 2 runs (100 atoms): 794 to 2,235 s each on 16 vCPUs (AMD EPYC).", "r²SCAN+rVV10 force constants in VASP (100 atoms): 532 s on 16 vCPUs (AMD EPYC).", "r²SCAN+rVV10 force constants in VASP, with no result: 384 s on 16 vCPUs (AMD EPYC).", "r²SCAN+rVV10 elastic constants in VASP, with no result: 361 s on 16 vCPUs (AMD EPYC)."]}